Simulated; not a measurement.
{"formula": "MgAl2", "space_group": "I4_1/amd", "property": "electric field gradients and quadrupole couplings", "method": {"name": "r²SCAN", "program": "dft", "known_error": "In our tests on 74 crystals, 83 quadrupole couplings of various elements lay typically 10% from the measured ones, and within 25% four times in five, though small ones can be far off."}, "notes": ["The remaining notes are on the crystal's structure and ground state.", "A real form can lie above another if it is made at high pressure or temperature. DFT can also misrank two forms, as r²SCAN puts rutile above anatase, and hcp Co above bcc."], "caution": "Some of these results are doubtful; see the notes after them.", "values": {"sites": null}, "structure": {"origin_choice": 2, "cell": {"a": 4.142, "c": 24.957}, "sites": [["Mg", "8e", 0, 0.25, 0.2932], ["Al", "8e", 0, 0.25, 0.1255], ["Al", "8e", 0, 0.25, 0.7931]], "relaxed_in": "r²SCAN", "starting_structure": "a calculated one from the Materials Project"}, "ground_state": {"method": "r²SCAN", "program": "dft", "energy_above_hull_meV_per_atom": 35, "magnetic_order": "none"}, "notes_on_the_results": {"notes": ["The gradients are for atoms at rest. Vzz is the tensor's principal value of largest size, in 10²¹ V/m², and η its asymmetry. C_Q is the size of eQVzz/h, for ²⁷Al, which has spin 5/2 and Q = +146.6 mb (Stone, IAEA, INDC(NDS)-0833, 2021). A site's number counts its element's sites in the structure's order. None is given as a value, since a gradient at Al didn't settle.", "The gradient at Al1 didn't settle, since its Vzz of about +0.20 changes by 0.07 on a coarser mesh of k-points.", "At Al2, Vzz = +0.43 along c and η = 0.83, so ²⁷Al has C_Q = 1.54 MHz and its highest NQR line at 0.418 MHz. A coarser mesh of k-points changes it by 10%.", "By Löwdin's projections, Al2's p orbital along the axis of Vzz holds 0.77 electrons, and the two across it 0.90 each on average. These counts move charge from anions to cations, so they compare only between sites with like neighbours, and to about 0.03 electron. In our tests an imbalance of under 0.2 electron followed the gradient poorly.", "Vzz at other sites: Mg −0.04. Vzz at Mg is unsure, since it changes much with the k-points.", "At another element's site that isn't called unsure, a coarser mesh of k-points may change the gradient by up to a quarter, or by 0.04 × 10²¹ V/m² where it is small.", "The remaining notes are on the crystal's structure and ground state.", "The crystal lies 35 meV per atom above another structure of this formula, one from the Materials Project in space group P6_3/mmc."]}, "run_times": {"this_property": ["r²SCAN single point with electric field gradients (12 atoms, 1,125 k-points): 4 s on 16 vCPUs (AMD EPYC).", "r²SCAN single point with electric field gradients (12 atoms, 400 k-points): 6 s on 4 vCPUs (AMD EPYC).", "r²SCAN single point (12 atoms, 400 k-points): 10 s on 4 vCPUs (AMD EPYC).", "Together these used 2.1 vCPU-minutes."]}}